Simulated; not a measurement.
{"formula": "K2Sm2IrO7", "space_group": "R-3c", "property": "effective masses", "method": {"name": "r²SCAN without spin–orbit coupling or phonons, as the bare bands' conductivity masses, averaged over each edge's carriers at 300 K", "program": "Our DFT code and BoltzTraP2 26.3.1", "known_error": "We have no test on magnets or on bands as narrow as its electrons' and holes', whose masses depend strongly on the functional, and whose real carriers often hop as small polarons."}, "notes": ["A carrier's mass is the harmonic mean over directions.", "The distance to the next band is the least at one k-point, among the states within 0.1 eV of the edge.", "The masses are averaged over magnetic domains.", "Spin–orbit coupling on its heavy atoms can change the masses markedly.", "Real 4f levels, which are left out, can lie within the gap, and then take the place of a band edge.", "The moments are held in their order, which a real crystal may have lost at 300 K. Another order, even of nearly the same energy, can halve or double a heavy mass.", "The remaining notes are on the crystal's structure and ground state.", "Sm is calculated as trivalent, with its 4f electrons held in the core, so their moment and levels are left out. Its PAW file is pslibrary's, regenerated with an added f projector that was set by agreement with VASP.", "Sm's empty 4f level may really lie below the conduction band, and narrow the gap.", "The ground state's values with spin–orbit coupling are our DFT code's without it, plus the changes that VASP finds in r²SCAN, since our DFT code can't add it with our PAW files that hold 4f electrons in the core.", "The magnetic orders were compared without spin–orbit coupling, which is strong on Ir, and can change which is lowest.", "r²SCAN can choose the wrong magnetic order, or give one to a crystal that really has none."], "caution": "Some of these results are doubtful; see the notes after them.", "structure": {"cell": {"a": 5.635, "c": 37.738}, "sites": [["K", "12c", 0, 0, 0.0869], ["Sm", "12c", 0, 0, 0.191], ["Ir", "6b", 0, 0, 0], ["O", "6a", 0, 0, 0.25], ["O", "36f", 0.0121, 0.4226, 0.1938]], "relaxed_in": "r²SCAN", "starting_structure": "a calculated one from the Materials Project"}, "values": {"electron_mass_mₑ": 4.8, "electron_masses_by_direction_mₑ": {"in the ab plane": 3.5, "along c": 16}, "electron_density_of_states_mass_mₑ": 5.5, "effective_density_of_conduction_states_at_300_K_per_cm3": 3.2e+20, "distance_to_the_next_conduction_band_of_its_spin_eV": 0.0, "hole_mass_mₑ": 11, "hole_masses_by_direction_mₑ": {"in the ab plane": 9.0, "along c": 17}, "hole_density_of_states_mass_mₑ": 13, "effective_density_of_valence_states_at_300_K_per_cm3": 1.2e+21, "distance_to_the_next_valence_band_of_its_spin_eV": 0.0}, "ground_state": {"method": "r²SCAN", "program": "our DFT code", "energy_above_hull_meV_per_atom": 0, "magnetic_order_without_4f_moments": "antiferromagnetic"}, "notes_on_the_results": {"notes": ["Two bands of one spin meet at the valence top.", "The gap of these bands, 0.96 eV, is well under HSE06's, 1.95, so their edges may be other states than the real ones, or have other shapes.", "The magnetic cell is twice as large as the crystal's primitive cell. That folds the bands, so the next band can be the same one, brought from another wavevector.", "The remaining notes are on the crystal's structure and ground state.", "Without a U, the gap in r²SCAN of a compound with moments on an open d shell can be several times too narrow."]}, "run_times": {"this_property": ["Our DFT code, r²SCAN single point with band energies, 8 runs (48 atoms, 72 k-points, spin-polarised): from 53 s (bands at 1 k-point) to 4.5 min (bands at 199 k-points) on 16 vCPUs (AMD EPYC), summing to 22 min.", "BoltzTraP2, band interpolation and Boltzmann transport (48 atoms, 32 bands, 340 irreducible k-points): 8 s on 4 vCPUs (AMD EPYC).", "Together these used 6.0 vCPU-hours."]}}